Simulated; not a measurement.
{"formula": "RhRuO4", "space_group": "Cmmm", "property": "magnetic ground state among collinear orders", "method": {"name": "r²SCAN", "program": "dft", "known_error": "On oxides and halides that come out as metals without a U in our tests, it told rightly whether a magnet has a net moment or is an antiferromagnet in 25 of 44, and gave moments to 32 of 38 that have no magnetic order. Its competing phases and elements may have used any of our builds. Put on one zero, their energies agreed within 0.13 meV per atom in nine of ten, but about one magnetic run in fifty ended in another state."}, "notes": ["The moments are spins alone, and a site's is that within a sphere whose radius is about 0.4 of its atom's shortest bond. That holds only a third to three quarters of a 4d or 5d ion's spin.", "Without a U, r²SCAN can turn an insulating oxide or halide with moments into a metal.", "r²SCAN can give a metal moments that are too large, or that the real one lacks, and can choose the wrong order."], "caution": "Some of these results are doubtful; see the notes after them.", "structure": {"cell": {"a": 6.304, "b": 6.386, "c": 3.1}, "sites": [["Rh", "2a", 0, 0, 0], ["Ru", "2c", 0.5, 0, 0.5], ["O", "4h", 0.1979, 0, 0.5], ["O", "4i", 0, 0.3099, 0]], "relaxed_in": "r²SCAN", "starting_structure": "a calculated one from the Open Quantum Materials Database"}, "values": {"magnetic_order": "antiferromagnetic", "kind_of_order_is_decided_in_this_method": true, "net_moment_μB_per_formula_unit": 0.0, "site_moments_μB": {"Ru": [0.38, -0.38]}, "list_of_orders": [{"order": "the ground state's order (spins opposed in all of the Ru–Ru pairs at 3.10 Å and all at 4.48 Å)", "energy_meV_per_magnetic_atom": -9.6}, {"order": "spins opposed in all of the Ru–Ru pairs at 3.10 Å and none at 4.48 Å", "energy_meV_per_magnetic_atom": -6.4}, {"order": "no moments", "energy_meV_per_magnetic_atom": 0}]}, "ground_state": {"method": "r²SCAN", "program": "dft", "energy_above_hull_meV_per_atom": 0}, "notes_on_the_results": {"notes": ["By their coarse meshes of k-points, the list's energies can be several meV off.", "The crystal's relaxation began in space group P2/m with 6 atoms in the primitive cell, and ended within 0.03 Å of the higher symmetry of space group Cmmm.", "Spins are opposed in all of the Ru–Ru pairs at 3.10 Å and in all at 4.49 Å.", "This is the lowest state found from nine collinear starts. The list's distances and energies, per Ru, are from rougher runs with fewer k-points, on the structure relaxed from parallel spins. With the two compared states relaxed and with the full k-points, this state lies 12.7 meV per Ru below the state without moments.", "The ground state leaves out spin–orbit coupling, which is strong on Ru, and can change or remove the moments, and with them the order and any gap."]}}